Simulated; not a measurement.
{"material": "amorphous SiO₂/largely crystalline HfO₂ with an oxide layer of 75% Li and 25% Sc", "family": "dipole layers between amorphous silica and largely crystalline hafnia", "design": {"dopant": "Li", "codopant": "Sc", "share": 25}, "added_cations_1e14_per_cm2": {"Li": 5.44, "Sc": 1.81}, "method": "Learned potentials made this structure. NEP89 quenched the two films, and PET-MAD relaxed them, and then, with every mass set to 25 u, melted the middle of the stack at 5000 K, held it at 3200 K for 4.5 ps, cooled it to 1400 K in 9 ps and then to 100 K, and relaxed it. r²SCAN at 500 eV (PAW, Γ point, dipole correction) then relaxed it for up to 12 steps, towards 0.12 eV/Å. Atoms tagged 0 stayed where the potentials put them, and those tagged 2 moved as one body. The undoped stacks' and crystalline oxides' values were calculated beforehand in the DFT code, with the same PAW files. A threshold shift is the vacuum step of a blank, which is the same stack with a layer of HfO₂, less this stack's.", "check_against_measurements": "This method missed its check: for six elements, differences between mean shifts were 0.32 V off, where 0.25 was allowed and predicting no change gives 0.44. That supports a large change's direction, and not its size. The other quantities are unchecked. No measured shift was compared for Li. Measured with Sc alone, in other stacks: −0.05 V for a whole film of its oxide, with fixed charge taken out (Adachi et al., ECS Transactions 11(4), 157, 2007).", "limits": "There is no silicon channel, gate metal or fixed charge, and the layer was put at the interface by hand. The potentials have no explicit long-range electrostatics. PET-MAD's energies favour large dipoles more than r²SCAN's do, so it probably exaggerates differences between layers. The slab's free faces can set its gap. The melt's height is fixed by an assumed volume for each oxide, which the added thickness mostly repeats.", "note": "This is one small glass. Its step scatters from glass to glass by 0.6 to 1.2 V, depending on the layer, so only the mean of many is a prediction. A state's shares are as the DFT code divides it among the atoms, and another division would give other shares.", "zero_of_the_shifts": "The blank only adds HfO₂ to HfO₂, which should shift nothing, yet its vacuum step lies 0.26 ± 0.05 V from that of the stack with no layer, for an unknown cause. So the zero of these shifts is unsure by about that much, and those from the blank were mostly more negative than the measured ones.", "threshold_shift_of_all_cells_V": {"mean": -0.676, "standard_error": 0.066, "cells": 127, "mean_from_the_stack_with_no_layer": -0.414}, "r2SCAN": {"vacuum_step_hafnia_less_silica_eV": -0.039, "slab_gap_eV": 3.791, "highest_filled_state_shares": {"O": 0.95, "Si": 0.0, "Hf": 0.05, "Li": 0.0, "Sc": 0.0}, "lowest_empty_state_shares": {"O": 0.61, "Si": 0.35, "Hf": 0.0, "Li": 0.01, "Sc": 0.02}, "threshold_shift_V": -0.845, "largest_force_left_eV_per_angstrom": 0.109, "dopants": {"Li": {"effective_coordination_number": 3.39, "oxygen_bond_angstrom": 1.972, "share_of_its_oxygens_on_Si": 0.53, "share_of_its_oxygens_on_Hf": 0.67}, "Sc": {"effective_coordination_number": 4.37, "oxygen_bond_angstrom": 2.032, "share_of_its_oxygens_on_Si": 0.62, "share_of_its_oxygens_on_Hf": 0.25}}, "Si_O_Si_bridges": 40, "oxygens_on_one_Si": 15, "O_O_bonds": 0}, "structure_from_the_learned_potentials": {"cell_angstrom": [10.5, 10.5, 27.0], "elements": "O Si O O O O Si O O O Si O O Si O O Si Si Si O O Si O O O Si Si O Si O O O Si O O Si Si O O Si O Si O Si O O O O Si Si O O Si O O Si O O Si O O O O O O O Si O O O Si O O O Hf O O O O O Hf O O Hf O O Hf O O O Hf O O O Hf O O O Hf O Hf O O O O O O O O O O O Hf O O Hf Hf Hf O O Hf O O Hf Hf Hf Hf Hf Hf Hf O O O Hf Hf Hf O O O O O O Hf O O O O Li Sc Li Li O O O Li Li Li Sc", "tags": "01001000101100110111010010110011010010011000100000010010000101110110111111221222111211221221211221211122211212222211212222212122211111112111121211111111111111", "positions_angstrom": [[7.891, 5.193, 6.18], [9.307, 1.918, 10.366], [6.822, 0.282, 7.909], [1.609, 0.13, 7.86], [2.009, 1.517, 10.093], [0.536, 1.276, 5.738], [8.693, 3.921, 6.844], [8.406, 7.182, 7.881], [2.659, 1.215, 14.519], [0.491, 7.145, 7.773], [8.92, 4.719, 9.935], [7.819, 1.851, 9.703], [2.058, 3.404, 5.23], [9.74, 7.282, 8.819], [9.881, 5.993, 9.828], [7.074, 8.861, 9.712], [4.563, 2.6, 8.118], [10.013, 10.485, 15.639], [4.399, 4.558, 15.747], [7.486, 5.099, 10.571], [5.439, 8.671, 7.613], [9.936, 8.281, 11.662], [3.94, 5.146, 5.091], [1.858, 6.798, 5.5], [2.967, 7.271, 9.906], [4.308, 0.776, 5.789], [6.078, 5.815, 10.946], [3.62, 9.503, 12.06], [6.03, 9.64, 8.763], [7.02, 7.79, 5.707], [6.206, 10.037, 11.89], [4.333, 1.472, 11.591], [7.302, 1.797, 8.175], [9.879, 8.409, 9.977], [4.41, 7.724, 5.345], [0.564, 7.515, 6.177], [7.02, 8.726, 11.33], [9.622, 7.086, 5.549], [4.414, 2.258, 5.041], [3.143, 2.396, 10.896], [9.408, 0.98, 11.61], [1.221, 1.483, 8.662], [6.127, 2.892, 8.216], [3.434, 6.524, 5.827], [5.19, 4.904, 11.859], [3.928, 3.719, 7.164], [5.436, 10.142, 5.432], [4.317, 1.161, 7.381], [8.194, 6.815, 6.3], [3.628, 3.622, 5.575], [8.135, 2.38, 6.891], [4.962, 6.032, 16.24], [0.884, 2.815, 6.159], [3.536, 6.479, 7.437], [10.173, 1.478, 9.06], [1.424, 10.497, 6.238], [8.848, 4.271, 8.404], [2.868, 0.084, 5.502], [5.616, 8.594, 5.996], [9.584, 3.501, 10.775], [0.703, 9.109, 5.919], [6.361, 7.289, 11.622], [2.502, 3.257, 12.1], [4.829, 10.154, 9.718], [10.112, 3.799, 6.07], [3.944, 2.986, 9.579], [3.99, 6.682, 8.924], [1.507, 2.741, 7.675], [5.371, 6.125, 9.43], [8.458, 9.004, 12.03], [4.69, 10.419, 11.346], [0.784, 9.065, 12.112], [5.109, 1.055, 16.105], [6.696, 5.993, 18.302], [10.149, 0.564, 20.43], [8.402, 9.948, 20.143], [8.536, 3.447, 16.129], [6.65, 9.626, 21.955], [8.4, 7.224, 19.951], [8.397, 1.974, 19.943], [1.198, 1.877, 17.822], [10.213, 5.897, 18.301], [3.309, 4.424, 14.576], [4.898, 8.478, 21.532], [0.949, 6.402, 16.013], [8.638, 0.412, 16.515], [1.398, 8.48, 21.536], [1.398, 4.701, 20.145], [4.072, 3.683, 17.068], [4.898, 9.948, 20.14], [8.398, 3.225, 21.529], [6.735, 3.249, 17.926], [8.399, 4.699, 20.143], [2.111, 6.531, 12.951], [8.563, 7.355, 17.866], [3.15, 1.933, 21.899], [3.153, 7.184, 21.908], [10.163, 3.279, 17.99], [6.649, 5.813, 20.434], [3.13, 1.051, 18.102], [8.219, 0.523, 13.225], [9.998, 9.002, 15.036], [4.896, 4.7, 20.144], [6.645, 7.185, 21.903], [6.648, 1.933, 21.897], [3.134, 6.252, 18.32], [0.955, 0.353, 16.39], [4.895, 7.225, 19.948], [2.297, 8.962, 14.647], [4.896, 1.974, 19.943], [10.145, 1.932, 21.902], [1.398, 9.949, 20.142], [3.148, 0.564, 20.428], [1.395, 7.227, 19.953], [5.835, 3.987, 15.178], [8.491, 2.051, 17.821], [8.4, 8.477, 21.534], [10.316, 4.63, 16.398], [3.147, 9.626, 21.956], [1.395, 1.976, 19.946], [4.897, 3.225, 21.529], [10.15, 9.624, 21.959], [10.146, 7.182, 21.911], [6.566, 10.052, 16.391], [10.148, 5.815, 20.437], [1.905, 3.03, 14.279], [1.397, 3.227, 21.531], [6.65, 0.562, 20.428], [3.147, 5.815, 20.436], [3.074, 10.143, 15.974], [7.114, 10.004, 14.524], [4.806, 8.996, 16.244], [6.649, 0.745, 18.243], [6.996, 4.802, 16.667], [4.674, 7.457, 17.685], [4.981, 2.096, 17.832], [6.648, 4.373, 21.957], [8.568, 6.021, 16.284], [6.882, 8.42, 17.537], [10.104, 0.847, 18.451], [0.142, 4.11, 14.279], [10.148, 4.372, 21.959], [1.313, 7.335, 17.824], [3.146, 4.373, 21.959], [9.957, 6.946, 12.534], [1.444, 3.205, 16.278], [2.797, 8.674, 17.517], [6.221, 3.362, 12.347], [2.442, 7.949, 11.751], [2.083, 10.315, 13.251], [3.485, 5.101, 12.753], [7.316, 2.209, 13.332], [9.808, 1.05, 14.372], [10.159, 8.473, 17.836], [9.01, 2.981, 14.296], [5.988, 2.158, 14.703], [0.392, 5.338, 12.695], [0.826, 7.625, 14.336]]}, "structure_after_r2SCAN": {"cell_angstrom": [10.5, 10.5, 27.0], "elements": "O Si O O O O Si O O O Si O O Si O O Si Si Si O O Si O O O Si Si O Si O O O Si O O Si Si O O Si O Si O Si O O O O Si Si O O Si O O Si O O Si O O O O O O O Si O O O Si O O O Hf O O O O O Hf O O Hf O O Hf O O O Hf O O O Hf O O O Hf O Hf O O O O O O O O O O O Hf O O Hf Hf Hf O O Hf O O Hf Hf Hf Hf Hf Hf Hf O O O Hf Hf Hf O O O O O O Hf O O O O Li Sc Li Li O O O Li Li Li Sc", "tags": "01001000101100110111010010110011010010011000100000010010000101110110111111221222111211221221211221211122211212222211212222212122211111112111121211111111111111", "positions_angstrom": [[7.891, 5.193, 6.18], [9.31, 1.92, 10.338], [6.822, 0.282, 7.909], [1.609, 0.13, 7.86], [2.022, 1.471, 10.071], [0.536, 1.276, 5.738], [8.693, 3.921, 6.844], [8.406, 7.182, 7.881], [2.694, 1.102, 14.353], [0.491, 7.145, 7.773], [8.93, 4.726, 9.932], [7.821, 1.853, 9.696], [2.058, 3.404, 5.23], [9.74, 7.282, 8.819], [9.914, 5.984, 9.806], [7.078, 8.846, 9.687], [4.563, 2.6, 8.118], [10.123, 10.393, 15.455], [4.447, 4.374, 15.485], [7.52, 5.153, 10.568], [5.439, 8.671, 7.613], [9.962, 8.254, 11.612], [3.94, 5.146, 5.091], [1.858, 6.798, 5.5], [3.044, 7.374, 9.889], [4.308, 0.776, 5.789], [6.096, 5.83, 10.946], [3.689, 9.51, 12.05], [6.03, 9.64, 8.763], [7.02, 7.79, 5.707], [6.255, 10.081, 11.81], [4.335, 1.477, 11.564], [7.302, 1.797, 8.175], [9.866, 8.421, 9.942], [4.41, 7.724, 5.345], [0.564, 7.515, 6.177], [7.041, 8.741, 11.31], [9.622, 7.086, 5.549], [4.414, 2.258, 5.041], [3.15, 2.368, 10.856], [9.489, 0.926, 11.528], [1.221, 1.483, 8.662], [6.127, 2.892, 8.216], [3.434, 6.524, 5.827], [5.222, 4.939, 11.892], [3.928, 3.719, 7.164], [5.436, 10.142, 5.432], [4.317, 1.161, 7.381], [8.194, 6.815, 6.3], [3.628, 3.622, 5.575], [8.135, 2.38, 6.891], [5.059, 5.828, 15.973], [0.884, 2.815, 6.159], [3.536, 6.479, 7.437], [10.167, 1.518, 9.016], [1.424, 10.497, 6.238], [8.848, 4.271, 8.404], [2.868, 0.084, 5.502], [5.616, 8.594, 5.996], [9.587, 3.499, 10.765], [0.703, 9.109, 5.919], [6.367, 7.314, 11.61], [2.459, 3.254, 11.999], [4.822, 10.172, 9.688], [10.112, 3.799, 6.07], [3.922, 2.99, 9.554], [4.02, 6.704, 8.912], [1.507, 2.741, 7.675], [5.381, 6.111, 9.43], [8.494, 8.986, 11.986], [4.725, 10.437, 11.317], [0.832, 9.004, 12.036], [5.099, 0.831, 15.9], [6.686, 5.848, 18.046], [10.209, 0.402, 20.193], [8.462, 9.786, 19.906], [8.588, 3.326, 15.937], [6.71, 9.464, 21.718], [8.46, 7.062, 19.714], [8.457, 1.812, 19.707], [1.263, 1.726, 17.615], [10.271, 5.754, 18.074], [3.303, 4.284, 14.382], [4.958, 8.316, 21.295], [1.002, 6.275, 15.814], [8.708, 0.303, 16.267], [1.458, 8.318, 21.299], [1.458, 4.54, 19.909], [4.156, 3.497, 16.807], [4.958, 9.787, 19.904], [8.458, 3.063, 21.293], [6.771, 3.094, 17.677], [8.459, 4.537, 19.907], [2.09, 6.423, 12.8], [8.65, 7.205, 17.637], [3.21, 1.771, 21.662], [3.213, 7.022, 21.671], [10.212, 3.129, 17.793], [6.709, 5.651, 20.198], [3.192, 0.891, 17.892], [8.366, 0.482, 13.182], [10.004, 8.974, 14.727], [4.956, 4.539, 19.908], [6.705, 7.023, 21.666], [6.708, 1.771, 21.661], [3.217, 6.078, 18.067], [1.06, 0.169, 16.218], [4.955, 7.064, 19.711], [2.357, 8.808, 14.44], [4.956, 1.813, 19.707], [10.205, 1.77, 21.666], [1.458, 9.788, 19.906], [3.208, 0.402, 20.192], [1.455, 7.066, 19.716], [5.864, 3.78, 14.861], [8.552, 1.92, 17.594], [8.46, 8.316, 21.297], [10.357, 4.501, 16.218], [3.207, 9.464, 21.719], [1.455, 1.815, 19.709], [4.957, 3.063, 21.293], [10.21, 9.462, 21.722], [10.206, 7.02, 21.675], [6.61, 9.882, 16.19], [10.208, 5.653, 20.201], [1.88, 2.885, 14.121], [1.457, 3.066, 21.295], [6.71, 0.4, 20.191], [3.207, 5.654, 20.2], [3.168, 9.969, 15.786], [7.102, 9.946, 14.32], [4.891, 8.765, 16.034], [6.702, 0.591, 17.996], [7.016, 4.645, 16.422], [4.791, 7.233, 17.466], [5.034, 1.918, 17.612], [6.708, 4.212, 21.72], [8.59, 5.878, 16.064], [6.99, 8.276, 17.327], [10.162, 0.699, 18.211], [0.162, 4.042, 14.111], [10.208, 4.211, 21.723], [1.406, 7.2, 17.606], [3.206, 4.212, 21.722], [9.959, 6.899, 12.454], [1.488, 3.094, 16.106], [2.866, 8.534, 17.318], [6.304, 3.697, 12.914], [2.537, 7.936, 11.767], [2.035, 10.248, 13.158], [3.43, 5.017, 12.618], [7.46, 2.154, 13.264], [10.009, 1.053, 14.25], [10.232, 8.32, 17.536], [9.078, 2.944, 14.126], [5.944, 1.83, 14.445], [0.447, 5.26, 12.534], [0.829, 7.5, 14.178]]}, "run_times": ["melt and quench of 2 cells with the learned potential PET-MAD, 64 runs (158 atoms): 2,094 to 6,253 s each on 4 vCPUs (AMD EPYC, Intel Xeon).", "r²SCAN relaxation, 127 runs (158 atoms): 86 to 1,004 s each on 16 vCPUs (AMD EPYC, Intel Xeon).", "HSE06 single point, 4 runs (158 atoms): 359 to 595 s each on 16 vCPUs (AMD EPYC, Intel Xeon)."]}